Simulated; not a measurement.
{"formula": "C8H3BrS3", "space_group": "P2_1/c", "property": "spin–orbit splittings at the band edges", "method": {"name": "r²SCAN with spin–orbit coupling", "program": "dft", "known_error": "In our tests on 11 semiconductors with no atom heavier than tellurium, r²SCAN's split-off energies were typically 5% under the measured ones (in Carrier and Wei, arXiv:cond-mat/0403409), while its gaps are usually too narrow, and its spin splittings have had only one test against measurement (Sakano et al., arXiv:1205.3005)."}, "notes": ["The bands, and so the gap, were made self-consistent with spin–orbit coupling, with no atom moved.", "The crystal has an inversion, which with time reversal keeps every level twofold, so no band's spins are split.", "Coordinates of k are in the reciprocal axes of the conventional cell.", "The remaining notes are on the crystal's structure and ground state.", "In a crystal of molecules, the gap in r²SCAN+rVV10 was typically 35 to 45% narrower than by G₀W₀ in our tests."], "structure": {"cell": {"a": 15.653, "b": 3.887, "c": 15.744, "beta": 116.57}, "sites": [["C", "4e", 0.0667, 0.1501, 0.3829], ["C", "4e", 0.1256, 0.205, 0.9685], ["C", "4e", 0.2181, 0.1119, 0.9777], ["C", "4e", 0.2282, 0.194, 0.8979], ["C", "4e", 0.2282, 0.5435, 0.6251], ["C", "4e", 0.2757, 0.5379, 0.5689], ["C", "4e", 0.3679, 0.6839, 0.618], ["C", "4e", 0.39, 0.7133, 0.2082], ["H", "4e", -0.0051, 0.0532, 0.3572], ["H", "4e", 0.2891, 0.158, 0.8841], ["H", "4e", 0.4544, 0.5937, 0.26], ["S", "4e", 0.1118, 0.1124, 0.0708], ["S", "4e", 0.1257, 0.1262, 0.3138], ["S", "4e", 0.2964, 0.7112, 0.7355], ["Br", "4e", 0.4506, 0.7421, 0.5613]], "relaxed_in": "r²SCAN+rVV10", "starting_structure": "a measured one from the Crystallography Open Database"}, "values": {"r²SCAN_gap_without_the_coupling_eV": 3.0, "r²SCAN_gap_with_the_coupling_eV": 3.0, "valence_top_at": "near k = (0.25, 0, 0)", "conduction_bottom_at": "near k = (0.17, 0, −0.5)", "valence_spin_splitting_meV": 0, "valence_spin_splitting_coefficient_α_eV_Å": 0, "conduction_spin_splitting_meV": 0, "conduction_spin_splitting_coefficient_α_eV_Å": 0}, "ground_state": {"method": "r²SCAN+rVV10", "program": "dft", "energy_above_hull_meV_per_atom": 263, "magnetic_order": "none"}, "notes_on_the_results": {"notes": ["Without the coupling, neither edge is a threefold level that lies clear of the other bands, so no split-off energy is given.", "The remaining notes are on the crystal's structure and ground state.", "Its volume ends 5% smaller than in the measured structure from which it began. The calculation leaves out thermal and zero-point expansion."]}, "run_times": {"this_property": ["r²SCAN single point, 2 runs (60 atoms): 10 s (18 k-points) and 21 s (56 k-points) on 16 vCPUs (AMD EPYC).", "r²SCAN single point with band energies, 3 runs (60 atoms, 18 k-points): from 13 s (bands at 10 k-points) to 53 s (bands at 22 k-points) on 16 vCPUs, summing to 97 s.", "r²SCAN+SOC single point with band energies (60 atoms, 18 k-points, with a search for the band edges over many further k-points): 36 s on 16 vCPUs (AMD EPYC).", "Together these used 44 vCPU-minutes."]}}